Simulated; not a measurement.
{"material": "amorphous SiO₂/largely crystalline HfO₂ with an oxide layer of 75% Ta and 25% Be", "family": "dipole layers between amorphous silica and largely crystalline hafnia", "design": {"dopant": "Ta", "codopant": "Be", "share": 25}, "added_cations_1e14_per_cm2": {"Be": 1.81, "Ta": 5.44}, "method": "Learned potentials made this structure. NEP89 quenched the two films, and PET-MAD relaxed them, and then, with every mass set to 25 u, melted the middle of the stack at 5000 K, held it at 3200 K for 4.5 ps, cooled it to 1400 K in 9 ps and then to 100 K, and relaxed it. r²SCAN at 500 eV (PAW, Γ point, dipole correction) then relaxed it for up to 12 steps, towards 0.12 eV/Å. Atoms tagged 0 stayed where the potentials put them, and those tagged 2 moved as one body. The undoped stacks' and crystalline oxides' values were calculated beforehand in the DFT code, with the same PAW files. A threshold shift is the vacuum step of a blank, which is the same stack with a layer of HfO₂, less this stack's.", "check_against_measurements": "This method missed its check: for six elements, differences between mean shifts were 0.32 V off, where 0.25 was allowed and predicting no change gives 0.44. That supports a large change's direction, and not its size. The other quantities are unchecked. No measured shift was compared for Be.", "limits": "There is no silicon channel, gate metal or fixed charge, and the layer was put at the interface by hand. The potentials have no explicit long-range electrostatics. PET-MAD's energies favour large dipoles more than r²SCAN's do, so it probably exaggerates differences between layers. The slab's free faces can set its gap. The melt's height is fixed by an assumed volume for each oxide, which the added thickness mostly repeats.", "note": "This is one small glass. Its step scatters from glass to glass by 0.6 to 1.2 V, depending on the layer, so only the mean of many is a prediction. A state's shares are as the DFT code divides it among the atoms, and another division would give other shares.", "zero_of_the_shifts": "The blank only adds HfO₂ to HfO₂, which should shift nothing, yet its vacuum step lies 0.26 ± 0.05 V from that of the stack with no layer, for an unknown cause. So the zero of these shifts is unsure by about that much, and those from the blank were mostly more negative than the measured ones. This layer's mean shift is negative from the blank and positive from the stack with no layer, so the calculation doesn't show which way it moves a threshold.", "threshold_shift_of_all_cells_V": {"mean": -0.051, "standard_error": 0.069, "cells": 128, "mean_from_the_stack_with_no_layer": 0.214}, "r2SCAN": {"vacuum_step_hafnia_less_silica_eV": -1.188, "slab_gap_eV": 4.127, "highest_filled_state_shares": {"O": 0.95, "Si": 0.0, "Hf": 0.04, "Ta": 0.01, "Be": 0.0}, "lowest_empty_state_shares": {"O": 0.35, "Si": 0.01, "Hf": 0.14, "Ta": 0.5, "Be": 0.0}, "threshold_shift_V": 0.22, "largest_force_left_eV_per_angstrom": 0.086, "dopants": {"Be": {"effective_coordination_number": 3.97, "oxygen_bond_angstrom": 1.631, "share_of_its_oxygens_on_Si": 0.0, "share_of_its_oxygens_on_Hf": 1.0}, "Ta": {"effective_coordination_number": 4.86, "oxygen_bond_angstrom": 1.924, "share_of_its_oxygens_on_Si": 0.23, "share_of_its_oxygens_on_Hf": 0.65}}, "Si_O_Si_bridges": 45, "oxygens_on_one_Si": 6, "O_O_bonds": 0}, "structure_from_the_learned_potentials": {"cell_angstrom": [10.5, 10.5, 29.0], "elements": "O O O Si O O Si O O Si Si Si O O Si Si O Si O Si O Si Si Si O O Si O Si O O O Si Si O O Si O O Si O O Si O O O O O O O O O O Si O Si Si O O Si O O O O O O O O Si O O O O Hf Hf O O O O O O O O Hf Hf O O Hf O O O Hf O O O O Hf Hf O O O O Hf O Hf O O O Hf O Hf Hf O O O O O Hf Hf Hf O O O Hf Hf O O Hf O Hf O O O Hf O Hf O O O O Hf O Hf O Ta O Ta Ta O O O O O Ta O O O Ta O O Be O O O Ta O Be O O", "tags": "0110111100111100010000100000110111010111101111010000110011100111100010102121122122212112121111111122221112222122121112211221221112222211211222111111111111111111111111111", "positions_angstrom": [[9.99, 1.163, 5.308], [6.958, 1.249, 10.818], [5.294, 9.336, 12.52], [6.334, 0.602, 7.098], [10.247, 8.218, 9.271], [8.913, 6.286, 13.918], [7.234, 2.72, 11.46], [0.846, 9.918, 10.91], [8.33, 4.993, 7.801], [7.31, 4.896, 9.065], [0.41, 2.922, 9.149], [5.893, 7.688, 9.624], [6.671, 8.963, 10.286], [9.708, 2.885, 10.257], [10.016, 8.405, 7.689], [2.273, 7.023, 6.918], [2.165, 5.665, 6.02], [8.699, 6.772, 12.386], [5.89, 4.426, 8.384], [10.462, 2.546, 6.097], [2.137, 4.033, 8.089], [7.879, 7.685, 5.875], [2.152, 4.765, 12.308], [8.198, 4.75, 6.184], [9.816, 9.944, 7.188], [5.176, 10.099, 6.546], [4.969, 8.501, 6.768], [7.59, 0.715, 6.08], [2.63, 2.013, 13.499], [6.968, 6.473, 9.421], [8.616, 7.689, 7.312], [2.989, 4.616, 16.004], [9.675, 3.965, 11.537], [10.018, 9.051, 10.646], [2.608, 6.528, 8.443], [7.295, 3.865, 10.3], [9.007, 10.452, 5.863], [0.62, 4.197, 12.225], [2.661, 5.064, 10.743], [7.359, 10.395, 10.018], [2.976, 3.534, 13.029], [3.49, 7.952, 6.324], [5.611, 7.714, 12.321], [9.636, 8.011, 11.836], [8.909, 10.188, 10.362], [2.088, 1.846, 15.015], [8.546, 9.016, 5.111], [9.031, 5.485, 11.418], [6.987, 0.029, 8.463], [0.841, 7.789, 6.967], [8.214, 6.169, 5.341], [1.482, 3.083, 5.736], [4.952, 7.267, 10.887], [3.892, 10.144, 12.51], [6.249, 7.796, 6.03], [5.566, 3.624, 6.985], [2.02, 5.208, 9.258], [7.163, 7.297, 12.358], [1.521, 1.861, 9.806], [2.477, 4.132, 6.505], [10.492, 2.224, 7.68], [6.049, 2.887, 12.569], [3.957, 1.02, 13.399], [3.297, 0.127, 11.059], [5.0, 2.644, 15.683], [5.664, 2.043, 7.298], [4.088, 3.887, 6.357], [4.992, 8.235, 8.357], [1.761, 0.742, 10.983], [6.736, 4.058, 5.937], [0.48, 4.645, 9.44], [9.41, 3.754, 5.754], [3.553, 0.482, 21.875], [9.584, 0.412, 19.685], [2.141, 5.738, 22.36], [8.401, 4.641, 17.625], [8.462, 7.264, 19.049], [8.762, 2.24, 23.84], [8.764, 9.236, 23.841], [10.053, 5.079, 19.916], [1.026, 0.489, 22.075], [6.277, 3.99, 22.075], [0.704, 9.239, 23.887], [6.837, 6.156, 18.26], [10.058, 0.488, 23.467], [3.386, 0.058, 17.342], [8.972, 9.289, 15.572], [2.142, 9.238, 22.36], [10.205, 2.45, 19.76], [8.763, 5.74, 23.842], [5.694, 4.354, 18.013], [5.224, 4.108, 19.996], [4.725, 2.09, 19.126], [10.153, 1.339, 16.489], [2.242, 2.22, 20.353], [7.495, 3.952, 14.96], [3.373, 7.223, 19.745], [8.609, 3.674, 19.378], [8.805, 7.483, 21.882], [3.512, 9.236, 23.833], [8.806, 0.484, 21.884], [0.703, 2.239, 23.888], [10.374, 8.496, 16.718], [5.062, 6.192, 19.846], [10.154, 7.094, 20.047], [6.278, 0.491, 22.074], [3.552, 3.986, 21.877], [1.024, 3.988, 22.072], [4.805, 7.488, 23.462], [7.239, 5.112, 20.082], [7.393, 9.24, 22.368], [2.14, 2.24, 22.36], [3.737, 7.748, 17.919], [5.951, 2.239, 23.888], [3.372, 4.33, 19.055], [1.292, 9.675, 16.009], [0.812, 7.848, 18.548], [4.805, 0.488, 23.46], [10.058, 3.988, 23.466], [8.31, 0.388, 16.467], [2.481, 9.155, 20.184], [1.027, 7.488, 22.074], [6.278, 7.49, 22.077], [1.357, 3.914, 19.586], [4.805, 3.988, 23.461], [5.952, 5.738, 23.889], [7.177, 6.39, 16.245], [3.954, 3.444, 17.263], [10.352, 9.184, 20.412], [7.392, 2.24, 22.367], [3.51, 2.237, 23.83], [3.512, 5.74, 23.832], [0.705, 5.737, 23.886], [10.057, 7.488, 23.466], [10.037, 6.556, 16.408], [6.374, 0.785, 19.196], [3.554, 7.484, 21.875], [7.021, 2.491, 20.284], [7.579, 9.78, 20.037], [8.802, 3.987, 21.884], [7.392, 5.739, 22.369], [5.952, 9.241, 23.888], [3.109, 0.662, 19.349], [1.898, 5.94, 20.289], [3.195, 7.585, 14.287], [6.314, 0.12, 17.229], [1.454, 0.946, 16.582], [4.8, 9.183, 17.296], [7.366, 1.149, 14.81], [4.812, 6.928, 13.496], [9.079, 9.575, 18.038], [2.319, 6.095, 13.211], [1.535, 1.43, 12.442], [8.608, 5.41, 15.626], [8.218, 1.475, 18.386], [4.35, 8.57, 15.531], [6.401, 8.186, 18.05], [1.213, 5.306, 16.108], [8.572, 3.05, 12.366], [10.422, 4.354, 15.219], [1.101, 9.205, 19.38], [2.818, 9.071, 13.21], [1.028, 0.163, 18.668], [2.32, 2.276, 17.792], [6.362, 2.619, 14.445], [1.894, 7.111, 15.607], [7.805, 8.712, 18.801], [0.974, 4.692, 17.803], [4.819, 9.956, 19.313]]}, "structure_after_r2SCAN": {"cell_angstrom": [10.5, 10.5, 29.0], "elements": "O O O Si O O Si O O Si Si Si O O Si Si O Si O Si O Si Si Si O O Si O Si O O O Si Si O O Si O O Si O O Si O O O O O O O O O O Si O Si Si O O Si O O O O O O O O Si O O O O Hf Hf O O O O O O O O Hf Hf O O Hf O O O Hf O O O O Hf Hf O O O O Hf O Hf O O O Hf O Hf Hf O O O O O Hf Hf Hf O O O Hf Hf O O Hf O Hf O O O Hf O Hf O O O O Hf O Hf O Ta O Ta Ta O O O O O Ta O O O Ta O O Be O O O Ta O Be O O", "tags": "0110111100111100010000100000110111010111101111010000110011100111100010102121122122212112121111111122221112222122121112211221221112222211211222111111111111111111111111111", "positions_angstrom": [[9.99, 1.163, 5.308], [6.934, 1.225, 10.829], [5.264, 9.342, 12.478], [6.334, 0.602, 7.098], [10.252, 8.22, 9.263], [8.906, 6.42, 13.871], [7.211, 2.712, 11.418], [0.848, 9.931, 10.875], [8.33, 4.993, 7.801], [7.31, 4.896, 9.065], [0.409, 2.93, 9.139], [5.889, 7.687, 9.621], [6.683, 8.951, 10.28], [9.736, 2.872, 10.272], [10.016, 8.405, 7.689], [2.273, 7.023, 6.918], [2.165, 5.665, 6.02], [8.652, 6.805, 12.335], [5.89, 4.426, 8.384], [10.462, 2.546, 6.097], [2.137, 4.033, 8.089], [7.879, 7.685, 5.875], [2.098, 4.81, 12.295], [8.198, 4.75, 6.184], [9.816, 9.944, 7.188], [5.176, 10.099, 6.546], [4.969, 8.501, 6.768], [7.59, 0.715, 6.08], [2.642, 2.075, 13.396], [6.957, 6.464, 9.43], [8.616, 7.689, 7.312], [2.967, 4.932, 15.84], [9.64, 3.96, 11.536], [10.012, 9.077, 10.619], [2.608, 6.528, 8.443], [7.349, 3.82, 10.242], [9.007, 10.452, 5.863], [0.586, 4.195, 12.216], [2.594, 5.143, 10.741], [7.355, 10.389, 10.012], [3.001, 3.583, 12.91], [3.49, 7.952, 6.324], [5.551, 7.71, 12.294], [9.578, 8.046, 11.79], [8.913, 10.215, 10.32], [2.088, 2.035, 14.904], [8.546, 9.016, 5.111], [8.996, 5.484, 11.414], [6.987, 0.029, 8.463], [0.841, 7.789, 6.967], [8.214, 6.169, 5.341], [1.482, 3.083, 5.736], [4.908, 7.282, 10.851], [3.876, 10.17, 12.444], [6.249, 7.796, 6.03], [5.566, 3.624, 6.985], [1.987, 5.222, 9.243], [7.093, 7.265, 12.316], [1.542, 1.874, 9.755], [2.477, 4.132, 6.505], [10.492, 2.224, 7.68], [5.97, 2.98, 12.436], [3.95, 1.051, 13.331], [3.304, 0.151, 10.987], [4.918, 2.803, 15.541], [5.664, 2.043, 7.298], [4.088, 3.887, 6.357], [4.992, 8.235, 8.357], [1.764, 0.754, 10.926], [6.736, 4.058, 5.937], [0.447, 4.658, 9.395], [9.41, 3.754, 5.754], [3.526, 0.719, 21.682], [9.556, 0.631, 19.505], [2.114, 5.976, 22.167], [8.342, 4.802, 17.464], [8.426, 7.475, 18.873], [8.734, 2.477, 23.647], [8.736, 9.473, 23.648], [10.027, 5.32, 19.722], [0.998, 0.726, 21.882], [6.25, 4.227, 21.882], [0.676, 9.477, 23.694], [6.752, 6.404, 18.13], [10.03, 0.725, 23.274], [3.35, 0.241, 17.186], [8.988, 9.45, 15.378], [2.114, 9.476, 22.168], [10.163, 2.667, 19.605], [8.735, 5.977, 23.649], [5.633, 4.589, 17.844], [5.164, 4.322, 19.824], [4.715, 2.309, 18.986], [10.111, 1.539, 16.294], [2.211, 2.448, 20.168], [7.381, 4.146, 14.817], [3.327, 7.465, 19.561], [8.584, 3.908, 19.234], [8.778, 7.72, 21.69], [3.484, 9.474, 23.64], [8.778, 0.721, 21.691], [0.676, 2.477, 23.695], [10.395, 8.641, 16.498], [5.013, 6.419, 19.667], [10.116, 7.337, 19.858], [6.25, 0.728, 21.882], [3.525, 4.223, 21.684], [0.997, 4.226, 21.879], [4.778, 7.726, 23.269], [7.198, 5.343, 19.912], [7.366, 9.477, 22.175], [2.112, 2.477, 22.167], [3.745, 7.945, 17.743], [5.924, 2.476, 23.695], [3.325, 4.542, 18.888], [1.278, 9.894, 15.83], [0.8, 8.084, 18.372], [4.777, 0.725, 23.268], [10.03, 4.225, 23.273], [8.312, 0.546, 16.273], [2.454, 9.4, 19.993], [0.999, 7.725, 21.881], [6.251, 7.727, 21.884], [1.322, 4.142, 19.412], [4.778, 4.226, 23.268], [5.924, 5.975, 23.696], [7.1, 6.593, 16.112], [3.896, 3.711, 17.068], [10.345, 9.416, 20.236], [7.364, 2.477, 22.174], [3.483, 2.474, 23.638], [3.485, 5.977, 23.639], [0.678, 5.975, 23.694], [10.03, 7.725, 23.273], [9.969, 6.683, 16.328], [6.361, 1.011, 19.003], [3.527, 7.722, 21.682], [7.017, 2.714, 20.101], [7.567, 10.005, 19.843], [8.775, 4.224, 21.691], [7.365, 5.977, 22.176], [5.924, 9.478, 23.695], [3.094, 0.906, 19.177], [1.872, 6.171, 20.099], [3.128, 7.682, 14.24], [6.291, 0.316, 17.04], [1.405, 1.14, 16.45], [4.778, 9.414, 17.132], [7.317, 1.318, 14.659], [4.709, 6.937, 13.446], [9.07, 9.758, 17.842], [2.176, 6.108, 13.26], [1.54, 1.454, 12.377], [8.512, 5.545, 15.56], [8.193, 1.666, 18.191], [4.295, 8.731, 15.379], [6.378, 8.419, 17.899], [1.111, 5.474, 15.913], [8.529, 3.038, 12.351], [10.331, 4.484, 15.08], [1.071, 9.442, 19.194], [2.766, 9.112, 13.101], [0.994, 0.401, 18.492], [2.343, 2.468, 17.62], [6.291, 2.772, 14.314], [1.724, 7.361, 15.516], [7.798, 8.929, 18.606], [0.923, 4.791, 17.594], [4.806, 10.177, 19.131]]}, "run_times": ["melt and quench of 2 cells with the learned potential PET-MAD, 64 runs (169 atoms): 2,091 to 5,476 s each on 4 vCPUs (AMD EPYC, Intel Xeon).", "r²SCAN relaxation, 128 runs (169 atoms): 141 to 1,250 s each on 16 vCPUs (AMD EPYC, Intel Xeon).", "HSE06 single point, 4 runs (169 atoms): 439 to 1,078 s each on 16 vCPUs (AMD EPYC, Intel Xeon)."]}